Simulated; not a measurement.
{"material": "Ir(001) on LaOCl(001) (matlockite structure)", "family": "metal films on oxides and halides", "design": {"metal": "Ir(001)", "substrate": "LaOCl(001)"}, "interface": "Ir(001) on LaOCl(001) (matlockite structure)", "metal_structure": "fcc", "model": "A clean film on a clean face, at 0 K. It is strained to a common cell with at least six of its atoms to a layer, and never to a smaller one or a multiple of that, even where the two lattices match, so it usually meets the face at many different sites. The work of adhesion is the work to part them, or twice the metal's surface energy if that is less. The contact angle follows from it by the Young–Dupré equation.", "method": "r²SCAN+rVV10 with PAW at 450 eV, in the DFT code. The learned potential PET-MAD searched for the face's reconstruction and the film's placing, and DFT relaxed the lowest that it found, with the ceramic's lower half held and the film's outer layers rigid. There is no dipole correction. Each material's crystal and surface energy, and an insulator's band edges, were calculated once beforehand, and aren't among this design's timed runs.", "check_against_measurements": {"summary": "The work of adhesion was compared with published wetting, mostly read at second hand (Harding 1970, Ogino 1973, Li 1992, Gladkikh 2015, and others). Nearly all is of liquid drops, whose works were divided by 0.78, the median ratio of the liquids' measured tensions to the calculated surface energies. On 46 pairs, changes were 0.73 J/m² off, against 0.84 for predicting none, but changes of substrate alone were no better than predicting none, and Fe, Co and Ni on silica came out about 1 J/m² too low. So the least change is supported only for a change of metal. A single contact angle, fitted to all pairs, does better, at 0.60. Pairs that reacted in the laboratory were left out, though some are allowed here, such as Ti on MgO. The angle was not scored, and the height and the barrier are unchecked. Three pairs that were found later, on Y₂O₃ and BaTiO₃, were missed by 0.4 to 0.6 J/m², and leave those figures nearly as they are. Only 16 of the listed crystals were compared, so the rest are unchecked, as are films of Sb, Bi and compounds.", "properties": {"work of adhesion": {"bar": "missed, with an error in a change of 0.73 J/m² where at most 0.45 was allowed, and 73% of signs right where 80% were needed", "least_change_taken_as_resolved": "0.8 J/m²"}}, "failed": {"a work of adhesion's change between two substrates": "an error in a change of 0.68 J/m², against a bar of 0.45 and 0.60 for predicting no change"}}, "work_of_adhesion_J_per_m2": 0.82, "work_to_part_J_per_m2": 0.82, "work_to_part_before_sides_relax_J_per_m2": 0.96, "work_to_part_by_PET_MAD_J_per_m2": 0.23, "given_back_as_sides_relax_J_per_m2": {"film": 0.03, "ceramic": 0.11}, "contact_angle_degrees": 140, "metal_surface_energy_J_per_m2": 3.55, "ceramic_surface_energy_mean_of_both_faces_J_per_m2": 0.38, "first_layer_above_highest_ceramic_atom_angstrom": 2.36, "first_layer_to_nearest_ceramic_atom": {"Ir–Cl": {"least_angstrom": 2.43, "mean_angstrom": 2.98, "film_atoms": 9, "film_atoms_near_the_least": 4, "near_means_within_angstrom": 0.35}, "Ir–La": {"least_angstrom": 3.51, "mean_angstrom": 3.93, "film_atoms": 9, "film_atoms_near_the_least": 2, "near_means_within_angstrom": 0.35}, "Ir–O": {"least_angstrom": 4.83, "mean_angstrom": 4.97, "film_atoms": 9, "film_atoms_near_the_least": 9, "near_means_within_angstrom": 0.35}}, "in_the_top_angstrom_of_a_cell_of_the_bare_face": "1 Cl", "area_angstrom2": 67.3, "film_principal_strains": [0.0085, 0.0085], "angle_as_laid_between_film_shortest_in_plane_bond_and_face_shortest_repeat_degrees": 0.0, "k_mesh": [3, 3, 1], "electron_barrier_with_HSE06_edges_eV": 2.29, "ceramic_HSE06_gap_on_its_mesh_eV": 5.64, "barrier_range_over_the_middle_atoms_eV": 0.22, "barrier_definition": "The bulk's HSE06 conduction edge, lined up on the electrostatic potential at the slab's middle atoms, less the slab's r²SCAN+rVV10 Fermi level. The range is the span of those atoms' line-ups. That span is between single sites of a thin, relaxed slab, and isn't the mean's error. In 173 test designs the innermost atoms alone moved the mean by at most about 0.25 eV.", "bulk_HSE06_and_r2SCAN_edges_seconds_on_16_CPUs": 13, "crystals": ["LaOCl is indexed in P4/nmm, with a = 4.102 Å, c = 6.897 Å, as DFT relaxed it. It started from the Crystallography Open Database's entry 2101549, which PET-MAD relaxed first."], "structure_relaxed_by_PET_MAD": {"cell_angstrom": [[8.203, 0.0, 0.0], [0.0, 8.203, 0.0], [0.0, 0.0, 31.084]], "elements": ["Cl", "Cl", "Cl", "Cl", "La", "La", "La", "La", "O", "O", "O", "O", "O", "O", "O", "O", "La", "La", "La", "La", "Cl", "Cl", "Cl", "Cl", "Cl", "Cl", "Cl", "Cl", "La", "La", "La", "La", "O", "O", "O", "O", "O", "O", "O", "O", "La", "La", "La", "La", "Cl", "Cl", "Cl", "Cl", "Ir", "Ir", "Ir", "Ir", "Ir", "Ir", "Ir", "Ir", "Ir", "Ir", "Ir", "Ir", "Ir", "Ir", "Ir", "Ir", "Ir", "Ir", "Ir", "Ir", "Ir", "Ir", "Ir", "Ir", "Ir", "Ir", "Ir", "Ir", "Ir", "Ir", "Ir", "Ir", "Ir", "Ir", "Ir", "Ir"], "positions_angstrom": [[2.05, 8.202, 5.5], [2.05, 4.1, 5.5], [6.151, 8.202, 5.5], [6.151, 4.1, 5.5], [8.202, 2.05, 6.896], [8.202, 6.151, 6.896], [4.1, 2.05, 6.896], [4.1, 6.151, 6.896], [8.201, 8.202, 8.108], [8.201, 4.1, 8.108], [4.1, 8.202, 8.108], [4.1, 4.1, 8.108], [2.049, 2.05, 8.108], [2.049, 6.151, 8.108], [6.15, 2.05, 8.108], [6.15, 6.151, 8.108], [2.049, 8.202, 9.319], [2.049, 4.1, 9.319], [6.151, 8.202, 9.319], [6.151, 4.1, 9.319], [0.0, 2.051, 10.651], [0.0, 6.152, 10.651], [4.102, 2.051, 10.651], [4.102, 6.152, 10.651], [2.043, -0.006, 12.492], [2.042, 4.095, 12.517], [6.143, -0.005, 12.496], [6.144, 4.096, 12.492], [8.212, 2.058, 13.845], [8.211, 6.123, 13.846], [4.069, 2.058, 13.846], [4.069, 6.122, 13.847], [8.222, 8.192, 15.005], [8.21, 4.091, 15.142], [4.063, 8.191, 15.004], [4.075, 4.091, 15.144], [2.041, 2.055, 15.142], [2.041, 6.125, 15.143], [6.142, 2.068, 15.001], [6.142, 6.112, 15.003], [2.038, 8.193, 16.306], [2.038, 4.091, 16.382], [6.14, 8.191, 16.168], [6.138, 4.09, 16.304], [8.029, 1.889, 17.532], [8.031, 6.295, 17.533], [4.241, 1.886, 17.53], [4.242, 6.296, 17.53], [10.222, 6.843, 19.951], [10.221, 4.088, 19.914], [10.222, 9.532, 19.951], [7.502, 6.808, 19.863], [7.467, 4.087, 19.951], [7.503, 9.567, 19.862], [12.943, 6.806, 19.864], [12.98, 4.088, 19.952], [12.942, 9.568, 19.862], [11.611, 8.192, 21.759], [11.586, 5.456, 21.77], [11.585, 2.724, 21.769], [8.828, 8.192, 21.761], [8.853, 5.456, 21.771], [8.854, 2.724, 21.77], [6.119, 8.191, 21.664], [6.118, 5.48, 21.76], [6.118, 2.699, 21.759], [10.218, 6.824, 23.667], [10.218, 4.09, 23.667], [10.218, 9.559, 23.667], [7.484, 6.824, 23.667], [7.484, 4.09, 23.667], [7.484, 9.559, 23.667], [12.953, 6.824, 23.667], [12.953, 4.09, 23.667], [12.953, 9.559, 23.667], [11.586, 8.192, 25.584], [11.586, 5.457, 25.584], [11.586, 2.723, 25.584], [8.851, 8.192, 25.584], [8.851, 5.457, 25.584], [8.851, 2.723, 25.584], [6.117, 8.192, 25.584], [6.117, 5.457, 25.584], [6.117, 2.723, 25.584]]}, "structure_relaxed_by_DFT": {"cell_angstrom": [[8.203, 0.0, 0.0], [0.0, 8.203, 0.0], [0.0, 0.0, 31.084]], "elements": ["Cl", "Cl", "Cl", "Cl", "La", "La", "La", "La", "O", "O", "O", "O", "O", "O", "O", "O", "La", "La", "La", "La", "Cl", "Cl", "Cl", "Cl", "Cl", "Cl", "Cl", "Cl", "La", "La", "La", "La", "O", "O", "O", "O", "O", "O", "O", "O", "La", "La", "La", "La", "Cl", "Cl", "Cl", "Cl", "Ir", "Ir", "Ir", "Ir", "Ir", "Ir", "Ir", "Ir", "Ir", "Ir", "Ir", "Ir", "Ir", "Ir", "Ir", "Ir", "Ir", "Ir", "Ir", "Ir", "Ir", "Ir", "Ir", "Ir", "Ir", "Ir", "Ir", "Ir", "Ir", "Ir", "Ir", "Ir", "Ir", "Ir", "Ir", "Ir"], "positions_angstrom": [[2.05, 8.202, 5.5], [2.05, 4.1, 5.5], [6.151, 8.202, 5.5], [6.151, 4.1, 5.5], [8.202, 2.05, 6.896], [8.202, 6.151, 6.896], [4.1, 2.05, 6.896], [4.1, 6.151, 6.896], [8.201, 8.202, 8.108], [8.201, 4.1, 8.108], [4.1, 8.202, 8.108], [4.1, 4.1, 8.108], [2.049, 2.05, 8.108], [2.049, 6.151, 8.108], [6.15, 2.05, 8.108], [6.15, 6.151, 8.108], [2.049, 8.202, 9.319], [2.049, 4.1, 9.319], [6.151, 8.202, 9.319], [6.151, 4.1, 9.319], [0.0, 2.051, 10.651], [0.0, 6.152, 10.651], [4.102, 2.051, 10.651], [4.102, 6.152, 10.651], [2.046, -0.002, 12.483], [2.045, 4.099, 12.503], [6.148, -0.002, 12.479], [6.148, 4.099, 12.483], [8.208, 2.062, 13.815], [8.209, 6.135, 13.815], [4.079, 2.062, 13.815], [4.079, 6.135, 13.815], [8.217, 8.2, 14.974], [8.209, 4.098, 15.106], [4.069, 8.2, 14.974], [4.078, 4.098, 15.104], [2.041, 2.062, 15.105], [2.041, 6.134, 15.104], [6.143, 2.071, 14.974], [6.143, 6.125, 14.974], [2.041, 8.2, 16.266], [2.042, 4.098, 16.351], [6.142, 8.199, 16.169], [6.144, 4.098, 16.266], [8.046, 1.898, 17.481], [8.048, 6.294, 17.479], [4.234, 1.904, 17.476], [4.232, 6.288, 17.474], [10.225, 6.832, 19.884], [10.224, 4.088, 19.86], [10.225, 9.545, 19.884], [7.488, 6.819, 19.791], [7.477, 4.088, 19.884], [7.488, 9.557, 19.791], [12.955, 6.82, 19.792], [12.967, 4.088, 19.884], [12.954, 9.556, 19.792], [11.598, 8.189, 21.668], [11.593, 5.458, 21.665], [11.593, 2.717, 21.664], [8.848, 8.189, 21.666], [8.852, 5.458, 21.663], [8.852, 2.716, 21.662], [6.122, 8.189, 21.602], [6.121, 5.462, 21.667], [6.121, 2.712, 21.667], [10.222, 6.821, 23.58], [10.222, 4.087, 23.58], [10.222, 9.556, 23.58], [7.488, 6.821, 23.58], [7.488, 4.087, 23.58], [7.488, 9.556, 23.58], [12.957, 6.821, 23.58], [12.957, 4.087, 23.58], [12.957, 9.556, 23.58], [11.59, 8.188, 25.498], [11.59, 5.454, 25.498], [11.59, 2.72, 25.498], [8.855, 8.188, 25.498], [8.855, 5.454, 25.498], [8.855, 2.72, 25.498], [6.121, 8.188, 25.498], [6.121, 5.454, 25.498], [6.121, 2.72, 25.498]]}, "notes_on_the_results": {"warnings": ["The ceramic itself would cleave for less than the work of adhesion, at 0.76 J/m²."]}, "run_times": ["search of a film's placings with PET-MAD (84 atoms): 61 s on 16 vCPUs (AMD EPYC).", "r²SCAN+rVV10 relaxation of a slab, 5 runs (36 to 84 atoms): 50 to 240 s each on 16 vCPUs (AMD EPYC, Intel Xeon).", "r²SCAN+rVV10 levels of a slab (84 atoms): 158 s on 16 vCPUs (Intel Xeon)."]}